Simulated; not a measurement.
{"formula": "Ti(N3)Cl3", "space_group": "P-1", "property": "Bader charges", "method": {"name": "r²SCAN+rVV10, with Bader's analysis of the density", "program": "our DFT code", "known_error": "In our tests on over 100 crystals, our DFT code's and VASP's mean charges of an element differed by 0.01 e in the median, and by about 0.3 e at most, in perchlorates, where our DFT code's match a calculation with all the electrons."}, "notes": ["Sites are numbered by element in the order of the structure's list, and are given only where an element's atoms differ by 0.05 e or more.", "A Bader charge is not an oxidation state: in a salt it's usually smaller, and in an alloy it also counts how the atoms share the space.", "Our own script averages the atoms' charges, and gives any maximum of the density on a bond between two like atoms of a non-metal or metalloid to those atoms.", "The remaining notes are on the crystal's structure and ground state.", "r²SCAN makes azides too stable beside N₂. So an azide can seem stable though the real one would release energy by giving off N₂.", "The gap in r²SCAN+rVV10 is typically 20 to 30% too narrow, by our tests."], "structure": {"cell": {"a": 5.783, "b": 6.569, "c": 7.461, "alpha": 87.66, "beta": 82.78, "gamma": 79.11}, "sites": [["Ti", "2i", 0.2184, 0.4309, 0.1362], ["N", "2i", 0.1102, 0.3852, 0.8783], ["N", "2i", 0.2136, 0.2529, 0.7697], ["N", "2i", 0.3107, 0.1323, 0.6702], ["Cl", "2i", 0.1189, 0.1445, 0.2554], ["Cl", "2i", 0.2617, 0.583, 0.3857], ["Cl", "2i", 0.3922, 0.7351, 0.9621]], "relaxed_in": "r²SCAN+rVV10", "starting_structure": "a measured one from the Crystallography Open Database"}, "values": {"mean_charges_e": {"Ti": 2.11, "N": -0.18, "Cl": -0.53}, "charges_of_unlike_sites_e": {"N1": -0.57, "N2": -0.17, "N3": 0.2, "Cl1": -0.47, "Cl2": -0.5, "Cl3": -0.6}, "mean_basin_volumes_Å3": {"Ti": 8.2, "N": 13.3, "Cl": 29.6}}, "ground_state": {"method": "r²SCAN+rVV10", "program": "our DFT code", "energy_above_hull_meV_per_atom": 268, "magnetic_order": "none"}, "run_times": {"this_property": ["Our DFT code, r²SCAN+rVV10 single point with Bader charges (14 atoms, 160 k-points): 19 s on 16 vCPUs (AMD EPYC)."]}}